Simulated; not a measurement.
{"formula": "Y4IrSe2", "space_group": "Cmcm", "property": "orbital make-up of the electronic states", "method": {"name": "r²SCAN+rVV10, with Löwdin's projections of the states", "program": "our DFT code", "known_error": "In our tests on 61 crystals, our DFT code and VASP agreed within 0.05 eV on a centre and 1 point on a share nine times in ten, but another choice of orbitals often changes a share by 10 to 60% of itself, and typically moves a centre by 0.1 eV, or by 0.3 for an early metal's d and 0.7 for a metal's p."}, "notes": ["Our DFT code projects the states on free atoms' orbitals, made orthogonal by Löwdin's method, and our own script averages over energy, so counts and shares are approximate.", "The values leave out spin–orbit coupling."], "caution": "The crystal's structure or ground state is in some doubt; see the notes after the results.", "structure": {"cell": {"a": 3.843, "b": 13.14, "c": 13.985}, "sites": [["Y", "4a", 0, 0, 0], ["Y", "4c", 0, 0.4524, 0.25], ["Y", "8f", 0, 0.2929, 0.6308], ["Ir", "4c", 0, 0.1043, 0.25], ["Se", "8f", 0, 0.3587, 0.0639]], "relaxed_in": "r²SCAN+rVV10", "starting_structure": "a calculated one from the Alexandria database"}, "values": {"filled_shells": null, "shares_at_the_fermi_level_percent": null}, "ground_state": {"method": "r²SCAN+rVV10", "program": "our DFT code", "energy_above_hull_meV_per_atom": 68, "magnetic_order": "ferromagnetic", "kind_of_order_is_decided_in_this_method": false}, "notes_on_the_results": {"notes": ["A run for this analysis departs from the ground state's: a moment differs by 0.30 μB. So one of the two isn't converged, or they are in different states. For that reason its figures, which follow, don't count as the crystal's values. Filled states per atom, of the shells that this analysis covers, with their centre, and in brackets their mean energies around the 10% and the 90% mark: Y 4d, 2.1 electrons at −2.52 eV (−7.18 to −0.30); Ir 5d, 8.1 electrons at −2.45 eV (−2.93 to −1.94); Se 4p, 4.6 electrons at −4.77 eV (−5.76 to −3.55). Energies are from the Fermi level, and states are counted down to −12 eV, or −17 for Y 4d and Se 4p. A shell may have gaps between its marks, and a little weight in a distant band can pull either one far out. The d shell of Y is wide enough to take in part of its neighbours' states, so its count can be too high.", "A run for this analysis departs from the ground state's: a moment differs by 0.30 μB. So one of the two isn't converged, or they are in different states. For that reason its figures, which follow, don't count as the crystal's values. States at the Fermi level, per eV and per atom of each element: Y 4d 0.689, Ir 5d 0.300 and Se 4p 0.070. So the states there are 73% Y 4d, 8% Ir 5d, 4% Se 4p and 15% in other orbitals. The d shell of Y is wide enough to take in part of its neighbours' states, so its share can be too high. All the states, of both spins, per eV and atom: 0.540 at the Fermi level. Below it they average 0.531 over 0.3 eV and 0.480 over 1.5 eV, and above it 0.624 and 0.597. Within 1.5 eV of the Fermi level, and averaged over about 0.1 eV, that density is highest (0.82) at −0.60 eV. It is lowest (0.15) at −1.40 eV.", "The remaining notes are on the crystal's structure and ground state.", "The magnetic order is undecided, since the lowest states are too close to rank with confidence. DFT often gives a metal weak moments that the real one lacks, so this one's may not be real."]}, "run_times": {"this_property": ["Our DFT code, r²SCAN+rVV10 single point with density of states, 2 runs (14 atoms, 1,620-point k-mesh for the density of states, spin-polarised): 4.8 min (300 k-points) and 4.9 min (900 k-points) on 16 vCPUs."]}}